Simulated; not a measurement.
{"formula": "Sc3IrAg2", "space_group": "Cmmm", "property": "relaxed structure and formation energy", "method": {"name": "r²SCAN", "program": "dft", "known_error": "On alloys and other crystals with few anions or none in our tests, it missed measured formation enthalpies by 0.05 eV per atom and volumes by 1.5% on average. Its competing phases and elements may have used any of our builds. Put on one zero, their energies agreed within 0.13 meV per atom in nine of ten, but about one magnetic run in fifty ended in another state."}, "notes": ["A learned potential took the relaxation's first steps, and DFT finished it. No distortion of lower symmetry was looked for, except any that an order of spins or orbitals brings, so the crystal may be unstable against one.", "The values with spin–orbit coupling rest on a further run, with no atom moved. All the others leave it out.", "The hull is built from a list of measured and predicted phases of these elements, in the same method. Most of those were relaxed by a learned potential and then loosely by DFT, which in a few left the potential's cell as it was.", "In our tests the cohesive energies of 22 transition metals missed by 0.4 eV per atom on average, and a compound carries its elements' errors in proportion.", "The states at the Fermi level are averaged over about 0.1 eV.", "A label such as Sc1 counts that element's sites, in the structure's order.", "The formation energy is relative to hcp Sc (ferromagnetic in r²SCAN, unlike the real metal; the moments lower that metal by about 40 meV per Sc atom), fcc Ir and fcc Ag.", "Our list of phases has no other structure of this formula, so none was compared."], "structure": {"cell": {"a": 4.69, "b": 14.042, "c": 6.826}, "sites": [["Sc", "4k", 0, 0, 0.2366], ["Sc", "8n", 0, 0.3285, 0.2317], ["Ir", "4i", 0, 0.1649, 0], ["Ag", "2b", 0.5, 0, 0], ["Ag", "2c", 0.5, 0, 0.5], ["Ag", "4j", 0, 0.1666, 0.5]], "relaxed_in": "r²SCAN", "before_relaxation": {"source": "a calculated one from the Alexandria database", "space_group": "Cmmm", "cell": {"a": 4.704, "b": 14.046, "c": 6.93}, "sites": [["Sc", "4k", 0, 0, 0.2355], ["Sc", "8n", 0, 0.3281, 0.2303], ["Ir", "4i", 0, 0.1647, 0], ["Ag", "2b", 0.5, 0, 0], ["Ag", "2c", 0.5, 0, 0.5], ["Ag", "4j", 0, 0.1662, 0.5]]}}, "values": {"formation_energy_eV_per_atom": -0.567, "energy_above_hull_meV_per_atom": 9, "cohesive_energy_eV_per_atom": 4.72, "band_gap_eV": 0.0, "states_at_fermi_level_per_eV_per_atom": 0.59, "unenhanced_sommerfeld_coefficient_mJ_per_K2_per_mol_of_atoms": 1.4, "density_g_per_cm3": 8.02, "volume_Å3_per_atom": 18.73, "magnetic_order": "none", "formation_energy_with_spin_orbit_eV_per_atom": -0.564, "band_gap_with_spin_orbit_eV": 0.0, "states_at_fermi_level_with_spin_orbit_per_eV_per_atom": 0.59, "dimensions_of_bonding": 3, "is_polar": false, "nearest_neighbours_Å": {"Sc–Ir": 2.79, "Sc–Ag": 2.85}, "neighbours": {"Sc1": "2 Ir at 2.82 Å, 6 Ag (2 at 2.85, 2 at 2.95 and 2 at 2.96 Å) and 6 Sc (1 at 3.23, 4 at 3.36 and 1 at 3.60 Å)", "Sc2": "3 Ir (1 at 2.79 and 2 at 2.83 Å), 5 Ag at 2.88 to 3.03 Å and 6 Sc at 3.16 to 3.66 Å", "Ir": "8 Sc (2 at 2.79, 2 at 2.82 and 4 at 2.83 Å) and 2 Ag at 3.30 Å", "Ag1": "8 Sc (4 at 2.85 and 4 at 2.88 Å), 4 Ir at 3.30 Å and 2 Ag at 3.41 Å", "Ag2": "8 Sc (4 at 2.96 and 4 at 3.03 Å) and 6 Ag (4 at 3.31 and 2 at 3.41 Å)", "Ag3": "8 Sc (2 at 2.92, 2 at 2.95 and 4 at 2.98 Å) and 4 Ag at 3.31 Å"}, "shortest_distances_of_other_pairs_Å": {"Ir–Ir": 3.35}, "lowest_mixture_of_other_formulas": [{"formula": "ScAg2", "space_group": "I4/mmm", "share_of_atoms": 0.438, "formation_energy_eV_per_atom": -0.292, "structure_is_from": "the Materials Project"}, {"formula": "Sc11Ir4", "space_group": "Fm-3m", "share_of_atoms": 0.312, "formation_energy_eV_per_atom": -0.746, "structure_is_from": "the Materials Project"}, {"formula": "Sc3Ir2Ag", "space_group": "P4/mmm", "share_of_atoms": 0.25, "formation_energy_eV_per_atom": -0.861, "structure_is_by_analogy": true}], "energy_above_that_mixture_meV_per_atom": 9}, "notes_on_the_results": {"notes": ["The relaxed crystal is itself among the listed phases, one from Alexandria.", "No lower state came from starting with parallel spins."]}, "run_times": {"relaxation_and_ground_state": ["The learned potential PET-MAD, first guess at the structure, which DFT may not use (12 atoms): 11 s on 4 vCPUs (Intel Xeon).", "r²SCAN single point, 4 runs (12 atoms): from 10 s (144 k-points, light settings) to 2.4 min (384 k-points) on 4 vCPUs, summing to 3.1 min.", "r²SCAN single point (12 atoms, 144 k-points, spin-polarised, light settings): 3 s on one H100 GPU.", "r²SCAN relaxation (12 atoms, 160 k-points, 5 steps): 27 s on 4 vCPUs (Intel Xeon 6975P-C).", "r²SCAN relaxation (12 atoms, 384 k-points, 4 steps): 4 s on one H100 GPU.", "r²SCAN single point with band energies (12 atoms, 192 k-points, bands at 190 k-points): 49 s on 4 vCPUs (Intel Xeon 6975P-C).", "r²SCAN single point with density of states (12 atoms, 72 k-points, 576-point k-mesh for the density of states): 23 s on 4 vCPUs (AMD EPYC 9R45).", "r²SCAN+SOC single point with density of states (12 atoms, 72 k-points, 576-point k-mesh for the density of states): 2.1 min on 4 vCPUs (Intel Xeon Platinum 8375C).", "Together these used 28 vCPU-minutes and 6 s of an H100."]}}